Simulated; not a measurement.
{"material": "amorphous Zn₇₅Si₂₅ oxide", "nominal_atomic_percent": {"O": 55.56, "Si": 11.11, "Zn": 33.33}, "how_its_cells_were_made": "The learned potential PET-MAD-S 1.6 cooled 6 melts of about 99 atoms (starting temperature 3300 to 3900 K) at 72 to 260 K/ps, with its pressure corrected to DFT's, to 45% of their starting temperature, and then to 300 K in a few ps. VASP, in r²SCAN+rVV10 without spin, then relaxed each glass's atoms and volume at 0 K. Springs kept the hot anions from pairing. So fast a quench leaves more disorder than a real glass has, and the composition may really crystallise or unmix.", "cells": 6, "density": {"method": "The volume that VASP's r²SCAN+rVV10 gave after the learned potential's quench.", "known_error": "It was 4% from the measured density (root mean square) in 45 oxide glasses and dense films.", "g_per_cm3": 4.59}, "thermal_conductivity": {"method": "Calculated by the harmonic theory of Allen and Feldman, in r²SCAN+rVV10 without spin, by our plane-wave PAW DFT code. That relaxed each cell's atoms again at its volume, to 0.003 eV/Å, and found its force constants by perturbation theory, at 500 eV and Γ. They were interpolated to 4×4×4 wavevectors, with the long-ranged forces of the Born charges. A mode's diffusivity sums its couplings to the others by the heat flux, and we gave that sum's delta function a Gaussian's standard deviation of 1.1 meV, which is four spacings of the lower half of the modes. The modes have Bose–Einstein statistics, and the structure is frozen at every temperature. Anharmonicity, the long free paths of sound waves, any electrons' heat and a film's interfaces are left out.", "known_error": "It usually reads low, and it failed its check on films. For about 55 bulk oxide glasses at room temperature, it gave a median 0.8 of the measured value, and 0.65 to 1.1 for eight in ten. About a quarter of those were measured as diffusivities, which we multiplied by our own heat capacities. For 19 oxide and nitride films the median was 0.8 too, but that range was 0.5 to 1.6, and it predicted the changes between one laboratory's films no better than assuming none. In–Zn and In–Ga–Zn oxides read 0.45 to 0.75, and no oxide of Hf or Zr could be checked. Other temperatures are nearly unchecked, and the cold values can be much lower still, as Si₃N₄'s was at 100 K.", "numerical_tests": "In tests on three to fourteen oxide cells each, other k-points, a higher cutoff or HSE06 moved the value at 300 K by under 2%. Twice the atoms moved Al₂O₃'s by 2%, and SiO₂'s by −1 ± 8%. VASP's force constants, with our own sum, agreed within 3% in two cells.", "cautions": ["Some of these results are doubtful; see the notes after them."], "at_300_k_w_per_m_k": 0.679, "its_standard_error_over_the_cells": 0.02, "by_cell_at_300_k_w_per_m_k": {"1": 0.681, "2": 0.661, "3": 0.664, "4": 0.666, "5": 0.651, "6": 0.754}, "thermal_diffusivity_at_300_k_mm2_per_s": 0.273, "by_temperature_w_per_m_k": {"100 K": 0.422, "150 K": 0.531, "200 K": 0.6, "250 K": 0.646, "300 K": 0.679, "400 K": 0.722, "500 K": 0.746, "600 K": 0.762}, "notes_on_the_results": {"cautions": ["In cell 6, the Bragg reflections are near or over our limit for a glass, so there may be some crystalline order."]}}, "minimum_thermal_conductivity": {"method": "Cahill and Pohl's formula, for comparison, with the speeds of sound from Voigt's averages of VASP's r²SCAN+rVV10 elastic constants. For those a learned potential proposed how the ions follow a strain.", "known_error": "For about 75 oxides and nitrides, the value at 300 K was a median 1.0 times the measured one, and 0.7 to 1.6 for eight in ten. Such cells' Young's moduli average about a fifth under the measured ones, so the speeds are probably a tenth low.", "longitudinal_and_transverse_speeds_km_per_s": [5.34, 2.67], "at_300_k_w_per_m_k": 0.98, "at_high_temperature_w_per_m_k": 1.1}, "thermodynamics": {"method": "Our harmonic sums over the same r²SCAN+rVV10 modes of our DFT code, at constant volume.", "known_error": "They weren't checked against measurements. They leave out anharmonicity, expansion, the glass transition and the configurational entropy.", "heat_capacity_j_per_g_k": {"100 K": 0.25, "150 K": 0.354, "200 K": 0.434, "250 K": 0.495, "300 K": 0.542, "400 K": 0.605, "500 K": 0.644, "600 K": 0.669}, "vibrational_entropy_at_300_k_j_per_k_and_mole_of_atoms": 20.7, "zero_point_energy_mev_per_atom": 72.6}, "vibrations": {"method": "Our sums over the same harmonic r²SCAN+rVV10 modes and Allen–Feldman diffusivities of our DFT code, with the cells pooled. A participation ratio is 1 where all atoms share a mode's energy equally.", "known_error": "They weren't checked against measurements. In four cells of various glasses, VASP's wavenumbers agreed within about 5 cm⁻¹ (root mean square). So small a cell describes the lowest band poorly, and overstates a localised mode's participation ratio.", "columns": ["per cent of the modes", "their mean diffusivity in mm²/s", "per cent of the conductivity at 300 K", "their mean participation ratio at Γ", "per cent of the infrared intensity at Γ, by the Born charges of every cell"], "by_wavenumber_per_cm": {"0 to 100": [11.4, 0.488, 27.6, 0.28, 1.2], "100 to 200": [21.5, 0.364, 37.4, 0.36, 4.7], "200 to 300": [14.1, 0.243, 15.3, 0.37, 8.1], "300 to 400": [10.8, 0.145, 6.2, 0.28, 10.2], "400 to 500": [11.4, 0.151, 5.9, 0.26, 13.1], "500 to 600": [11.2, 0.158, 5.1, 0.21, 13.8], "600 to 700": [5.4, 0.067, 0.9, 0.08, 4.4], "700 to 800": [1.1, 0.02, 0.0, 0.06, 2.1], "800 to 900": [4.4, 0.061, 0.4, 0.07, 13.7], "900 to 1000": [6.0, 0.148, 1.0, 0.12, 18.9], "1000 to 1100": [2.5, 0.122, 0.3, 0.06, 8.7], "1100 to 1200": [0.2, 0.093, 0.0, 0.02, 0.9]}}, "dielectric_response": {"method": "Perturbation theory in r²SCAN+rVV10 by our DFT code, on a shifted 2×2×2 mesh, with the ions' part from the harmonic modes at Γ. One soft mode can dominate that part in a cell, so these are medians over every cell.", "known_error": "These weren't themselves checked against measurements. In 356 oxide cells both constants were a median 2% above those of a method in VASP, whose static constant erred by about 25% against measured oxides. That one was 1.6 to 1.8 times too high for five of nine films with much La or Zr, and only 0.4 to 0.6 of the four highest measured constants, those of Nb₂O₅, SrTa₂O₆, LaLuO₃ and a bismuth borate.", "electronic_dielectric_constant": 3.34, "static_dielectric_constant": 10.4, "mean_born_charges_e": {"O": -1.87, "Si": 3.16, "Zn": 2.07}}, "notes_on_the_results": {"remarks": ["1 of the 6 melts showed Bragg peaks at first, and ended amorphous only when cooled again, faster."]}, "run_times": ["r²SCAN+rVV10 relaxation, perturbation theory with a field and Allen–Feldman sums in our DFT code, 6 runs (99 atoms): 477 to 535 s each on 16 vCPUs (AMD EPYC)."]}